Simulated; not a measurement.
{"formula": "Y2Ni5Cu5", "space_group": "Pmmm", "property": "plasma frequency and Fermi velocity", "method": {"name": "r²SCAN", "program": "The DFT code and BoltzTraP2 26.3.1", "known_error": "In our tests on 28 metals, its plasma frequencies missed the measured ones by 13% in the median and were mostly too high, most of all in the magnets Fe and FeSn, at 1.7 and 2.6 times the measured."}, "notes": ["BoltzTraP2 interpolated the bands from 544 irreducible k-points. The sums over the Fermi surface are at 300 K, without spin–orbit coupling. The plasma frequency is Drude's, unscreened. All electrons are taken to have one mean free path λ, which isn't calculated. Correlations that make electrons heavier are left out."], "structure": {"cell": {"a": 3.925, "b": 4.938, "c": 8.529}, "sites": [["Y", "1a", 0, 0, 0], ["Y", "1g", 0, 0.5, 0.5], ["Ni", "1d", 0.5, 0, 0.5], ["Ni", "4v", 0.5, 0.2491, 0.2515], ["Cu", "1f", 0.5, 0.5, 0], ["Cu", "2q", 0, 0, 0.333], ["Cu", "2r", 0, 0.5, 0.1704]], "relaxed_in": "r²SCAN", "starting_structure": "a calculated one from the Materials Project"}, "values": {"plasma_frequency_eV": 3.63, "rms_fermi_velocity_1e5_m_per_s": 3.48, "resistivity_times_mean_free_path_1e-16_ohm_m2": 14.1, "lowest_plasma_frequency_eV": 2.98, "highest_plasma_frequency_eV": 4.67, "resistivity_times_mean_free_path_along_best_axis_1e-16_ohm_m2": 9.55, "resistivity_times_mean_free_path_along_worst_axis_1e-16_ohm_m2": 18.7}, "ground_state": {"method": "r²SCAN", "program": "dft", "energy_above_hull_meV_per_atom": 1, "magnetic_order": "none"}, "notes_on_the_results": {"notes": ["The plasma frequency is 4.67 eV along a, 2.98 along b and 2.98 along c, with a root mean square of 3.63. On their own k-mesh, these sums have 0.58 states per eV and atom at the Fermi level.", "The resistivity times λ is 9.55 × 10⁻¹⁶ Ω m² along a, 18.1 along b and 18.7 along c, with a harmonic mean of 14.1."]}, "run_times": {"this_property": ["r²SCAN single point with band energies, 5 runs (12 atoms, 280 k-points): from 25 s to 45 s (both of those: bands at 320 k-points) on 16 vCPUs (Intel Xeon), summing to 2.8 min.", "BoltzTraP2, band interpolation and Boltzmann transport, 3 runs (12 atoms, 10 bands): from 3 s (90 irreducible k-points) to 6 s (544 irreducible k-points) on 4 vCPUs (AMD EPYC), summing to 13 s.", "Together these used 46 vCPU-minutes."]}}